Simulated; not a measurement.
{"formula": "CaVMoO6", "space_group": "Cc", "property": "magnetic ordering temperature, exchange couplings and magnons", "method": {"name": "r²SCAN+U (U = 1 eV on V and 2.7 eV on Mo) fit to collinear orders' energies, with a classical Monte Carlo", "program": "The DFT code and UppASD 6.0.2", "known_error": "On oxides and fluorides with a U it was mostly too low, and came within a quarter of the measured ordering temperature for 7 of 9 in our first test but only 1 of 11 in a second, where it gave 0.1 to 2 times the measured one, and it was far too high for a ferromagnetic iodide."}, "notes": ["These values belong to the calculated collinear order, which may well not be the real one, and another order would have others.", "The couplings are from the energies of collinear orders, with the relaxed crystal held. 15 runs were made, in cells of up to 36 atoms. The k-meshes have 24 to 42 points.", "The Curie–Weiss temperature is much rougher than an ordering temperature, and can have the wrong sign where couplings compete.", "A coupling's neighbours are the number of such pairs that an atom of its first site has, on average.", "With the same couplings, quantum spins S would have mean-field and Curie–Weiss temperatures (S + 1)/S times as large as these classical ones.", "With a U the couplings and magnons may still be too strong. Classical spins order too low, which can hide that in the temperature.", "The remaining notes are on the crystal's structure and ground state.", "r²SCAN+U can choose the wrong magnetic order, or give one to a crystal that really has none.", "A U can give moments to a compound with one d electron that really has none, as it does the metal SrVO₃, and VO₂, whose ions really pair.", "With a U, an order of the d orbitals can distort a crystal far more than it really does."], "caution": "The crystal's structure or ground state is in some doubt; see the notes after the results.", "structure": {"cell": {"a": 5.178, "b": 8.673, "c": 10.041, "beta": 91.82}, "sites": [["Ca", "4a", 0, 0.0003, 0], ["V", "4a", 0.0019, 0.329, 0.7787], ["Mo", "4a", 0.0148, 0.3305, 0.2357], ["O", "4a", 0.1198, 0.4881, 0.3655], ["O", "4a", 0.1818, 0.1897, 0.8616], ["O", "4a", 0.1871, 0.1842, 0.3637], ["O", "4a", 0.3123, 0.3148, 0.1465], ["O", "4a", 0.3205, 0.3223, 0.657], ["O", "4a", 0.3666, 0.0025, 0.6521]], "relaxed_in": "r²SCAN+U (U = 1 eV on V and 2.7 eV on Mo)", "starting_structure": "a calculated one from the Alexandria database"}, "values": {"curie_temperature_K": 6.0, "mean_field_temperature_K": 8.6, "curie_weiss_temperature_K": 8.6, "model_keeps_the_order": true, "magnon_bandwidth_meV": 7.7, "spin_wave_stiffness_meV_Å2": 17, "exchange_stiffness_pJ_per_m": 0.06, "mean_spins_with_what_they_induce_μB": {"V": 1.0}, "chief_couplings": [{"pair": "V–V", "distance_Å": 5.05, "neighbours": 2, "J_meV": 0.51}, {"pair": "V–V", "distance_Å": 5.05, "neighbours": 2, "J_meV": 0.08}, {"pair": "V–V", "distance_Å": 5.18, "neighbours": 2, "J_meV": 0.38}, {"pair": "V–V", "distance_Å": 5.74, "neighbours": 2, "J_meV": 0.03}, {"pair": "V–V", "distance_Å": 5.83, "neighbours": 2, "J_meV": 0.04}, {"pair": "V–V", "distance_Å": 5.88, "neighbours": 2, "J_meV": 0.05}, {"pair": "V–V", "distance_Å": 7.6, "neighbours": 2, "J_meV": 0.02}]}, "ground_state": {"method": "r²SCAN+U", "program": "dft", "energy_above_hull_meV_per_atom": 93, "magnetic_order": "ferromagnetic", "kind_of_order_is_decided_in_this_method": false}, "notes_on_the_results": {"notes": ["They are fitted to E = −Σ J e·e over pairs of unit vectors, so a positive J favours parallel spins. There are 7 couplings, out to 7.6 Å, which take in those of longer bonds. The fit misses the energies by 0.00 meV per spin, where those energies span 1.5 meV per spin.", "All of one atom's couplings add up to: V +2.22 meV.", "In the model this order is stable against every small turn, so no spiral, canting or other order lies lower.", "The magnons are from linear spin-wave theory without anisotropy. Their stiffness is the geometric mean of three principal values that run from 7.1 to 30 meV Å².", "The remaining notes are on the crystal's structure and ground state.", "The crystal's relaxation began in space group P-31c with 18 atoms in the primitive cell, and didn't keep that symmetry.", "The magnetic order is undecided, since the lowest states are too close to rank with confidence."]}, "run_times": {"this_property": ["r²SCAN+U single point, 14 runs (spin-polarised): from 11 s (18 atoms, 42 k-points) to 36 s (36 atoms, 24 k-points) on 16 vCPUs (AMD EPYC), summing to 6.7 min.", "r²SCAN+U single point (18 atoms, 42 k-points, spin-polarised): 26 s on 4 vCPUs (AMD EPYC).", "UppASD, classical Heisenberg Monte Carlo temperature scan with the model's ground state and spin waves (2 spins and 14 couplings per cell, supercells of some thousands of spins): 17 s on 16 vCPUs (AMD EPYC).", "Together these used 1.9 vCPU-hours."]}}